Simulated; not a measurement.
{"formula": "AlBO3", "space_group": "R-3c", "property": "Seebeck coefficient against doping and temperature", "of": {"carriers": "electrons"}, "method": {"name": "Boltzmann equation at a constant relaxation time, on HSE06's bands with spin–orbit coupling, as our own script fitted them to its levels and r²SCAN's", "program": "The DFT code and BoltzTraP2 26.3.1"}, "notes": ["BoltzTraP2 interpolated the bands from 191 k-points that symmetry leaves distinct, and misses further points near the edges by about 1 meV.", "Each mass is that of one parabolic band with as many electrons and the same conductivity or Seebeck coefficient.", "The values without an axis are for grains of all orientations side by side.", "While one sign of carrier conducts, the coefficient depends on how the relaxation time changes with energy, and not on its length. The second set of values has scattering in proportion to the density of states, which in doped crystals missed measurements by more, nearly always falling short, and sometimes had the wrong sign.", "The highest power factor is sought among the dopings of 10¹⁷ to 10²¹ per cm³ that give the coefficient the carriers' own sign, and leave the Fermi level within 0.5 eV of the gap.", "Doping only moves the Fermi level in the static crystal's bands, which is crude at 10²¹ per cm³. Phonon drag and polarons are left out, and whether the crystal can be so doped or so heated isn't calculated.", "The remaining notes are on the crystal's structure and ground state.", "The gap in r²SCAN is typically 20 to 30% too narrow, by our tests."], "caution": "Some of these results are doubtful; see the notes after them.", "structure": {"cell": {"a": 4.465, "c": 13.753}, "sites": [["Al", "6b", 0, 0, 0], ["B", "6a", 0, 0, 0.25], ["O", "18e", 0.3085, 0, 0.25]], "relaxed_in": "r²SCAN", "starting_structure": "a measured one from the Crystallography Open Database"}, "values": {"net_doping_per_cm3": [1e+18, 1e+19, 1e+20, 1e+21], "seebeck_coefficient_microvolt_per_K": {"300 K": [-541, -345, -161, -42], "600 K": [-632, -434, -241, -83], "900 K": [-685, -487, -292, -119]}, "seebeck_coefficient_with_scattering_by_density_of_states_microvolt_per_K": {"300 K": [-488, -293, -118, -12], "600 K": [-577, -379, -188, -37], "900 K": [-627, -429, -234, -65]}, "seebeck_coefficient_by_axis_microvolt_per_K": {"a": {"300 K": [-541, -344, -161, -46], "600 K": [-634, -436, -243, -88], "900 K": [-689, -491, -296, -124]}, "c": {"300 K": [-542, -346, -162, -34], "600 K": [-629, -431, -237, -70], "900 K": [-676, -478, -282, -105]}}, "conductivity_over_relaxation_time_1e18_per_ohm_m_s": {"300 K": [0.03, 0.3, 2.9, 24], "600 K": [0.027, 0.27, 2.7, 22], "900 K": [0.025, 0.24, 2.4, 20]}, "conductivity_over_relaxation_time_by_axis_1e18_per_ohm_m_s": {"a": {"300 K": [0.03, 0.3, 2.9, 24], "600 K": [0.028, 0.28, 2.7, 23], "900 K": [0.025, 0.25, 2.5, 22]}, "c": {"300 K": [0.028, 0.28, 2.8, 22], "600 K": [0.026, 0.26, 2.5, 20], "900 K": [0.023, 0.23, 2.2, 18]}}, "fermi_level_above_the_conduction_band_bottom_eV": {"300 K": [-0.1, -0.04, 0.04, 0.22], "600 K": [-0.25, -0.13, 0.0, 0.21], "900 K": [-0.43, -0.25, -0.07, 0.18]}, "conductivity_mass_in_electron_masses": {"300 K": [0.95, 0.95, 0.97, 1.2], "600 K": [1.0, 1.0, 1.1, 1.3], "900 K": [1.1, 1.2, 1.2, 1.4]}, "seebeck_mass_in_electron_masses": {"300 K": [1.4, 1.5, 1.5, 1.4], "600 K": [1.5, 1.5, 1.5, 1.4], "900 K": [1.5, 1.5, 1.5, 1.5]}, "highest_power_factor_over_relaxation_time_1e10_W_per_m_K2_s": {"300 K": 7.7, "600 K": 19, "900 K": 30}, "doping_at_that_power_factor_per_cm3": {"300 K": 1e+20, "600 K": 3e+20, "900 K": 6e+20}, "seebeck_coefficient_at_that_power_factor_microvolt_per_K": {"300 K": -138, "600 K": -151, "900 K": -157}, "gap_of_these_bands_eV": 7.93}, "ground_state": {"method": "r²SCAN", "program": "dft", "energy_above_hull_meV_per_atom": 2, "magnetic_order": "none"}, "notes_on_the_results": {"notes": ["The bands are r²SCAN's, corrected by a fit to HSE06's own levels at 61 k-points. Near the edges the fit misses a point that is left out of it by about 1 meV, on average.", "The bands have a gap of 7.93 eV, against a gap of 6.86 eV in r²SCAN with spin–orbit coupling.", "Within 0.3 eV of their bottom, the conduction bands have minima at a point near k = (0, 0, 0.69) (2 valleys). Here k is in the reciprocal axes of the conventional cell. Valleys with a barrier of under 15 meV between them count as one."], "on_the_method": {"known_error": "In our only tests with gaps over 1 eV in r²SCAN, on three oxides and TiCoSb, whose gaps reach 2.2 eV, it fell short of all 14 measured coefficients, typically by a third."}}, "run_times": {"this_property": ["r²SCAN+SOC single point with band energies, 2 runs (10 atoms, 100 k-points): 9 s (bands at 72 k-points) and 9 s (bands at 130 k-points) on 16 vCPUs (AMD EPYC).", "r²SCAN+SOC single point with band energies, 3 runs (10 atoms, 100 k-points): from 10 s (bands at 4 k-points) to 19 s (bands at 16 k-points) on 4 vCPUs, summing to 43 s.", "Gaussian-process model of a hybrid's correction to the bands, 3 runs: 1 to 2 s each on 4 vCPUs (AMD EPYC), summing to 4 s.", "HSE06+SOC single point with band energies, 2 runs (10 atoms, 108 k-points, light settings): 39 s (bands at 25 k-points) and 49 s (bands at 20 k-points) on 16 vCPUs (AMD EPYC).", "BoltzTraP2, band interpolation and Boltzmann transport (10 atoms, 7 bands, 191 irreducible k-points): 5 s on 4 vCPUs (AMD EPYC).", "BoltzTraP2, band interpolation and search for valleys (10 atoms, 7 bands, 191 irreducible k-points): 3 s on 4 vCPUs (AMD EPYC).", "Together these used 32 vCPU-minutes."]}}